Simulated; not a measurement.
{"subject": "Diffusion of Zr in place of Si, with one Si vacancy, along the coincidence interface of tetragonal MoSi2(110) with Ti-terminated TiN(111)", "series": ["Vacancies, alone or with a guest, diffusing along the coincidence interface of tetragonal MoSi2(110) with Ti-terminated TiN(111), in which the moving element changes", "Diffusion of Zr in place of Si, with one Si vacancy, along interfaces of MoSi2 (C11b), in which the liner or cap changes"], "method": "Plane-wave PAW r²SCAN in our DFT code, at a cutoff of 510 eV, with no spin–orbit coupling, zero-point energy, tunnelling or entropy. The periodic cell has 135 sites and one defect, 9.0 Å from its images. Its size is fixed, as are the atoms at its second interface, 13.6 Å away through the MoSi2 and 9.6 Å on the other side. The perfect crystal's cell has 81 sites, and meshes that are about as dense. The perfect crystal's lowest form was also relaxed in r²SCAN in a cell of 432 sites. That changes its lowest energy by -0.50 eV in r²SCAN, -0.40 eV in PBEsol and -0.43 eV in RPBE, and the segregation energies count from there. The perfect crystal's barriers are still the smaller cell's. A learned potential proposed the defect's forms and the hops between them, some of several atoms at once, from 4.5 Å into the MoSi2, where heights are negative, to 1.0 Å beyond the interface. The guest wasn't tried on the sites of the TiN or inside that, where it may lie lower. An optimiser of ours then relaxed on r²SCAN's forces the forms that might be lowest, and the forms and saddles of the lowest routes, aiming at 0.03 eV/Å, on 6 k-points and with a Gaussian smearing of 0.25 eV. Those runs had no spin. It passed by those of the host's hops that the potential, corrected by the case's DFT results, put about 0.3 eV or more under their route's top. Hops in which atoms pass from site to site in a ring round the cell, or that take an antisite about half its width from the rest of the defect, were left out. Each relaxed hop was traced from end to end, in steps that move no atom by more than about 1 Å, so a short one may have no points but its ends and its top. No frequencies were calculated. Each energy is a single point on 35 k-points, with a search for lower electronic states, extrapolated from a smearing of 0.15 eV. There the program solves a few k-points and interpolates to the rest, and the search's trials take a coarser mesh. The other methods are such single points on r²SCAN's deciding structures, on 35 k-points, scaled to their own volume of MoSi2: PBEsol (480 eV, lengths × 0.9978) and RPBE (480 eV, lengths × 1.0101). Lengths, charges and moments are r²SCAN's. A route is a chain of hops that carries Zr on without end, at least partly along the named direction, and its migration barrier is its highest point over that defect's lowest form. A guest and its vacancy or extra atom travel together, within about half the cell's width, so routes on which they part are left out. Of the host's atoms only Si was sent from site to site, so forms and routes with antisites weren't sought, though any that turned up count. They could raise or lower the barrier. Each migration barrier counts from the lowest state in its own cell, so where the interface binds the mover it can have a higher one than the crystal and still carry more.", "known_errors": "In random cases without a gap, a second search, twice as hard and on another potential, changed the easiest direction's value by 0.03 eV on average (2% of the mean value), and by over 0.1 eV in 4 of 32, and the other direction's by 0.02 eV on average (1% of the mean value), and by over 0.1 eV in 3 of 32. In tests, mostly of metals' grain boundaries, a new search in a cell of about twice the area changed the easiest direction's value by 0.15 eV on average (8% of the mean value), and by over 0.1 eV in 7 of 12, and the other direction's by 0.13 eV on average (6% of the mean value), and by over 0.1 eV in 3 of 11. One ordered boundary or interface at 0 K isn't a real one, which is more disordered and has many routes. In MoSi2 and WSi2 a defect's energy can converge slowly with the cell's size. So a weak binding's sign may differ at a lower coverage. ", "lab_check": "This sort missed its lab check, of activation energies along wires' interfaces. Differences between liners or caps were off by 0.39 eV, or 128% of their measured size. Real liners and caps are often amorphous, and ours are crystals.", "clean_interface": {"method": "r²SCAN", "surface_cells_of_wire_and_partner": [4, 9], "angle_between_their_shortest_lattice_vectors_deg": 0.1, "wire_strain_percent": 0, "partner_principal_strains_percent": [0.9, 0.6], "wire_thickness_A": 13.6, "partner_thickness_A": 9.6, "wire_atoms_in_a_full_layer": 12, "wire_atoms_added_at_the_interface": 0, "wires_outer_layers": [{"atoms": 12, "spacing_from_the_partners_first_layer_A": 2.34}], "pairs_across_the_interface": {"Mo-N": {"shortest_A": 3.6}, "Mo-Ti": {"shortest_A": 2.52, "within_3.77_A": {"pairs_per_nm2": 24.0, "mean_A": 3.26}}, "Si-N": {"shortest_A": 3.49}, "Si-Ti": {"shortest_A": 2.47, "within_3.25_A": {"pairs_per_nm2": 19.8, "mean_A": 2.66}}}, "work_of_separation_J_m2": 4.33, "work_of_parting_one_layer_within_the_wire_J_m2": 3.93, "found_by": "learned potentials' searches over translations and the number of the wire's formula units, with the lowest forms relaxed in r²SCAN. The orientation and termination were chosen, and the interface was kept sharp."}, "in_the_perfect_crystal": [{"defect": "Zr in place of Si, with one Si vacancy", "searched": {"PET-MAD": {"starts": 42, "forms": 11, "paths": 28}, "r²SCAN": {"forms": 2, "paths": 2}}, "forms": [{"form": "A", "Zr": {"neighbours_A": {"Mo": [2.54, 2.58, 2.89, 2.89, 3.29], "Si": [2.66, 2.66, 2.79, 2.79, 2.91, 3.03]}, "next_atom_beyond_those_A": 3.63, "Voronoi_volume_A3": 17.0, "from_the_nearest_Si_site_A": 0.69, "Bader_charge_e": 1.38}, "emptiest_Si_site_before_it_was_emptied": {"neighbours_A": {"Si": [2.58, 2.63, 2.63, 2.63, 2.63, 3.2, 3.2, 3.2, 3.2], "Mo": [2.6, 2.6, 2.6, 2.6, 2.62]}, "next_atom_beyond_those_A": 4.11, "Voronoi_volume_A3": 13.4}, "nearest_atom_to_that_site_now_A": 1.94, "Zr_to_that_A": 1.94, "over_the_lowest_form_eV": {"r²SCAN": 0.0}}, {"form": "B", "Zr": {"neighbours_A": {"Mo": [2.64, 2.73, 2.73, 2.74, 2.75], "Si": [2.69, 2.69, 2.71, 2.71, 2.71, 3.18, 3.18, 3.26]}, "next_atom_beyond_those_A": 4.08, "Voronoi_volume_A3": 14.9, "from_the_nearest_Si_site_A": 0.11, "Bader_charge_e": 1.33}, "emptiest_Si_site_before_it_was_emptied": {"neighbours_A": {"Si": [2.58, 2.63, 2.63, 2.63, 2.63, 3.2, 3.2, 3.2, 3.2], "Mo": [2.6, 2.6, 2.6, 2.6, 2.62]}, "next_atom_beyond_those_A": 4.11, "Voronoi_volume_A3": 13.4}, "nearest_atom_to_that_site_now_A": 2.47, "Zr_to_that_A": 3.18, "over_the_lowest_form_eV": {"r²SCAN": 1.24}}], "main_hops": [{"hop": 1, "between_forms": ["A", "B"], "atoms_that_move_A": [["Si", 2.51]], "Si_at_the_top": {"neighbours_A": {"Si": [2.38, 2.53, 2.97], "Mo": [2.4, 2.51, 2.62], "Zr": [2.74]}, "next_atom_beyond_those_A": 3.02, "Voronoi_volume_A3": 16.2, "Bader_charge_e": -0.13}, "top_over_its_two_ends_eV": {"r²SCAN": [1.46, 0.22]}, "top_over_the_lowest_form_eV": {"r²SCAN": 1.46}}], "lowest_route_in_any_direction": {"hops_in_a_repeat": 10, "repeat_A": 4.53, "highest_hop": 1, "migration_barrier_eV": {"r²SCAN": 1.46, "PBEsol": 1.46, "RPBE": 1.38}}}], "at_the_interface": [{"defect": "Zr in place of Si, with one Si vacancy", "searched": {"PET-MAD": {"starts": 178, "forms": 139, "paths": 261}, "r²SCAN": {"forms": 18, "paths": 7, "further_tops_looked_at": 24}}, "forms": [{"form": "A", "Zr": {"height_A": -2.74, "neighbours_A": {"Mo": [2.57, 2.58, 2.88, 2.88], "Si": [2.65, 2.66, 2.72, 2.72, 2.92, 3.05]}, "next_atom_beyond_those_A": 3.35, "Voronoi_volume_A3": 16.5, "from_the_nearest_Si_site_A": 0.83, "Bader_charge_e": 1.37}, "emptiest_Si_site_before_it_was_emptied": {"height_A": -1.41, "neighbours_A": {"Mo": [2.44, 2.6, 2.64, 2.64], "Si": [2.45, 2.56, 2.56, 2.57, 3.03, 3.03], "Ti": [2.47]}, "next_atom_beyond_those_A": 3.97, "Voronoi_volume_A3": 12.9}, "nearest_atom_to_that_site_now_A": 1.63, "Zr_to_that_A": 1.63, "over_the_lowest_form_eV": {"r²SCAN": 0.0}}, {"form": "B", "Zr": {"height_A": -1.26, "neighbours_A": {"Mo": [2.61, 2.64, 2.72, 2.96], "Si": [2.61, 2.77, 2.79, 2.9, 3.27], "Ti": [2.92, 2.92, 3.27]}, "next_atom_beyond_those_A": 3.8, "Voronoi_volume_A3": 16.9, "from_the_nearest_Si_site_A": 0.29, "Bader_charge_e": 1.05}, "emptiest_Si_site_before_it_was_emptied": {"height_A": -1.41, "neighbours_A": {"Mo": [2.44, 2.6, 2.64, 2.64], "Si": [2.45, 2.56, 2.56, 2.57, 3.03, 3.03], "Ti": [2.47]}, "next_atom_beyond_those_A": 3.97, "Voronoi_volume_A3": 12.9}, "nearest_atom_to_that_site_now_A": 2.32, "Zr_to_that_A": 2.33, "over_the_lowest_form_eV": {"r²SCAN": 0.5}}, {"form": "C", "Zr": {"height_A": -1.17, "neighbours_A": {"Mo": [2.58, 2.62, 2.8, 3.07], "Si": [2.69, 2.79, 2.84, 2.89], "Ti": [2.79, 3.06]}, "next_atom_beyond_those_A": 3.29, "Voronoi_volume_A3": 17.9, "from_the_nearest_Si_site_A": 0.64, "Bader_charge_e": 1.06}, "emptiest_Si_site_before_it_was_emptied": {"height_A": -1.1, "neighbours_A": {"Mo": [2.59, 2.59, 2.65, 2.66], "Si": [2.6, 2.64, 2.7, 2.7], "Ti": [2.69, 2.69]}, "next_atom_beyond_those_A": 3.24, "Voronoi_volume_A3": 14.2}, "nearest_atom_to_that_site_now_A": 2.12, "Zr_to_that_A": 2.12, "over_the_lowest_form_eV": {"r²SCAN": 1.2}}, {"form": "D", "Zr": {"height_A": -1.24, "neighbours_A": {"Mo": [2.53, 2.7, 2.7, 2.7], "Ti": [2.61], "Si": [2.64, 2.69, 2.69, 2.73, 3.12, 3.12]}, "next_atom_beyond_those_A": 3.76, "Voronoi_volume_A3": 15.0, "from_the_nearest_Si_site_A": 0.2, "Bader_charge_e": 1.04, "moment_muB": 0.1}, "emptiest_Si_site_before_it_was_emptied": {"height_A": -1.39, "neighbours_A": {"Mo": [2.46, 2.58, 2.62, 2.62], "Si": [2.46, 2.59, 2.59, 2.6, 3.04, 3.04], "Ti": [2.47]}, "next_atom_beyond_those_A": 3.96, "Voronoi_volume_A3": 13.1}, "nearest_atom_to_that_site_now_A": 2.33, "Zr_to_that_A": 5.06, "over_the_lowest_form_eV": {"r²SCAN": 1.56}}, {"form": "E", "Zr": {"height_A": -1.23, "neighbours_A": {"Si": [2.64, 2.67, 2.68, 2.72, 3.22], "Mo": [2.66, 2.7, 2.71, 2.75], "Ti": [2.9, 2.93]}, "next_atom_beyond_those_A": 3.54, "Voronoi_volume_A3": 15.7, "from_the_nearest_Si_site_A": 0.24, "Bader_charge_e": 1.06}, "emptiest_Si_site_before_it_was_emptied": {"height_A": -3.37, "neighbours_A": {"Mo": [2.58, 2.6, 2.6, 2.6, 2.65], "Si": [2.58, 2.62, 2.62, 2.64, 2.68, 3.24, 3.24, 3.29, 3.29]}, "next_atom_beyond_those_A": 4.08, "Voronoi_volume_A3": 13.5}, "nearest_atom_to_that_site_now_A": 2.5, "Zr_to_that_A": 3.05, "over_the_lowest_form_eV": {"r²SCAN": 1.9}}], "main_hops": [{"hop": 1, "between_forms": ["one that isn't listed", "one that isn't listed"], "atoms_that_move_A": [["Si", 2.54]], "Si_at_the_top": {"height_A": -3.82, "neighbours_A": {"Mo": [2.39, 2.39], "Si": [2.39, 2.39, 2.55]}, "next_atom_beyond_those_A": 2.93, "Voronoi_volume_A3": 16.2, "Bader_charge_e": 0.03}, "top_over_the_lowest_form_eV": {"r²SCAN": 2.26}}, {"hop": 2, "between_forms": ["D", "B"], "atoms_that_move_A": [["Si", 2.53], ["Si", 2.41], ["Zr", 2.27]], "Zr_at_the_top": {"height_A": -1.28, "neighbours_A": {"Mo": [2.55, 2.57, 2.69, 2.85], "Si": [2.63, 2.71, 2.78, 2.83, 2.91], "Ti": [2.65]}, "next_atom_beyond_those_A": 3.33, "Voronoi_volume_A3": 15.2, "Bader_charge_e": 1.03, "moment_muB": 0.11}, "top_over_its_two_ends_eV": {"r²SCAN": [0.71, 1.77]}, "top_over_the_lowest_form_eV": {"r²SCAN": 2.27}}, {"hop": 3, "between_forms": ["one that isn't listed", "E"], "atoms_that_move_A": [["Si", 2.55]], "Si_at_the_top": {"height_A": -3.8, "neighbours_A": {"Si": [2.36, 2.51], "Mo": [2.38, 2.49, 2.64], "Zr": [2.72]}, "next_atom_beyond_those_A": 3.05, "Voronoi_volume_A3": 16.3, "Bader_charge_e": -0.13}, "top_over_the_lowest_form_eV": {"r²SCAN": 2.31}}, {"hop": 4, "between_forms": ["C", "E"], "atoms_that_move_A": [["Si", 2.72]], "Si_at_the_top": {"height_A": -1.86, "neighbours_A": {"Si": [2.39, 2.51], "Mo": [2.45, 2.5, 2.63], "Zr": [2.72]}, "next_atom_beyond_those_A": 3.01, "Voronoi_volume_A3": 16.7, "Bader_charge_e": -0.24}, "top_over_its_two_ends_eV": {"r²SCAN": [1.21, 0.52]}, "top_over_the_lowest_form_eV": {"r²SCAN": 2.42}}], "lowest_route_along_[-111]": {"hops_in_a_repeat": 20, "repeat_A": {"[-111]": 4.54, "the normal to [-111]": 7.84}, "highest_hop": 4, "migration_barrier_eV": {"r²SCAN": 2.42, "PBEsol": 2.3, "RPBE": 2.25}}, "lowest_route_along_the_normal_to_[-111]": {"hops_in_a_repeat": 20, "repeat_A": {"[-111]": 4.54, "the normal to [-111]": 7.84}, "highest_hop": 4, "migration_barrier_eV": {"r²SCAN": 2.42, "PBEsol": 2.3, "RPBE": 2.25}}}], "result": {"in the perfect crystal": {"migration_barrier_eV": {"r²SCAN": 1.46, "PBEsol": 1.46, "RPBE": 1.38}}, "along [-111]": {"migration_barrier_eV": {"r²SCAN": 2.42, "PBEsol": 2.3, "RPBE": 2.25}}, "along the normal to [-111]": {"migration_barrier_eV": {"r²SCAN": 2.42, "PBEsol": 2.3, "RPBE": 2.25}}, "segregation_energy_eV_negative_if_bound": {"r²SCAN": -0.83, "PBEsol": -0.82, "RPBE": -0.74}, "easiest_top_over_the_lowest_state_in_the_perfect_crystal_eV": {"r²SCAN": 1.59, "PBEsol": 1.49, "RPBE": 1.51}, "easiest_direction_less_the_perfect_crystal_eV": {"r²SCAN": 0.96, "PBEsol": 0.85, "RPBE": 0.87}, "agreement": "The methods agree on the sign. In r²SCAN, PBEsol and RPBE the migration barrier is higher along the interface. They span 0.11 eV, or 11% of the largest.", "with_the_segregation_energy_counted": {"about": "That difference plus the segregation energy is the change in the activation energy of the flux that this defect carries, while it's dilute and in equilibrium with the perfect crystal. A strongly bound one soon fills its sites, and then gains less. Another defect may carry more.", "easiest_direction_less_the_perfect_crystal_eV": {"r²SCAN": 0.14, "PBEsol": 0.03, "RPBE": 0.13}, "agreement": "In r²SCAN and RPBE that flux has a higher activation energy along the interface. In PBEsol the difference is within 0.05 eV of zero. They span 0.11 eV, or 79% of the largest."}, "second_code": "On the same structures and the relaxations' k-points, r²SCAN gives the easiest route a migration barrier of 2.40 eV in our DFT code and 2.40 eV in VASP, 0% apart.", "log10_rates": {"about": "The common logarithm of (kT/h) exp(−E/kT), per second, with that migration barrier as E. The prefactor is assumed, and entropies and correlation are left out, so it may be off by a few powers of ten. It's for a defect that is already there.", "at_100_C": {"easiest direction": {"r²SCAN": -19.8, "PBEsol": -18.2, "RPBE": -17.5, "spread": 2.3}, "perfect crystal": {"r²SCAN": -6.8, "PBEsol": -6.8, "RPBE": -5.7, "spread": 1.1}}, "at_400_C": {"easiest direction": {"r²SCAN": -5.0, "PBEsol": -4.1, "RPBE": -3.7, "spread": 1.3}, "perfect crystal": {"r²SCAN": 2.2, "PBEsol": 2.2, "RPBE": 2.8, "spread": 0.6}}}}, "structures": {"of": "Zr in place of Si, with one Si vacancy, at the interface, relaxed in r²SCAN", "cell_A": [[9.0347, 0.0, 0.0], [4.4959, 7.8367, 0.0], [1.122, 0.6498, 23.1592]], "interface_at_z_A": 11.58, "symbols": "Mo Mo Mo Mo N N N N N N N N N Ti Ti Ti Ti Ti Ti Ti Ti Ti Si Si Si Si Si Si Si Si Mo Mo Mo Mo Mo Mo Mo Mo Mo Mo Mo Mo Mo Mo Mo Mo Mo Mo Mo Mo Ti Ti Ti Ti Ti Ti Ti Ti Ti N N N N N N N N N Ti Ti Ti Ti Ti Ti Ti Ti Ti N N N N N N N N N Ti Ti Ti Ti Ti Ti Ti Ti Ti Si Si Si Si Si Si Si Si Si Si Si Si Si Si Si Si Si Si Si Si Si Si Si Si Si Si Si Si Si Si Si Si Si Si Si Si Si Si Zr", "lowest_form_A": [[6.08, 7.78, 22.3], [10.6, 7.78, 22.23], [3.84, 3.87, 22.32], [8.34, 3.87, 22.3], [10.6, 6.02, 18.74], [7.62, 0.83, 18.73], [9.1, 3.43, 18.81], [4.58, 6.04, 18.8], [1.58, 0.82, 18.81], [3.08, 3.43, 18.8], [7.6, 6.05, 18.8], [4.58, 0.82, 18.74], [6.09, 3.43, 18.8], [9.11, 5.2, 19.95], [10.59, 7.78, 19.71], [7.58, 2.53, 19.94], [12.1, 5.19, 19.9], [13.57, 7.78, 19.94], [10.6, 2.55, 20.03], [6.1, 5.18, 20.01], [7.62, 7.78, 19.95], [4.6, 2.54, 19.9], [3.79, 1.31, 22.15], [10.63, 2.57, 22.5], [8.43, 1.29, 22.16], [6.06, 2.59, 22.18], [6.07, 5.16, 22.48], [12.87, 6.44, 22.18], [10.64, 5.1, 22.15], [8.3, 6.46, 22.19], [6.12, 5.19, 1.37], [10.62, 5.19, 1.33], [3.86, 1.26, 1.33], [8.36, 1.25, 1.38], [7.26, 3.23, 3.62], [2.74, 3.23, 3.63], [9.5, 7.15, 3.6], [4.99, 7.15, 3.62], [8.4, 1.28, 5.9], [3.9, 1.27, 5.85], [10.65, 5.22, 5.85], [6.14, 5.2, 5.88], [4.99, 7.11, 8.22], [9.48, 7.14, 8.1], [2.87, 3.31, 8.04], [7.22, 3.26, 8.22], [6.13, 5.2, 10.47], [10.58, 5.2, 10.36], [3.85, 1.22, 10.36], [8.13, 1.12, 10.56], [4.54, 2.56, 12.72], [6.06, 5.15, 12.98], [7.54, 7.74, 12.7], [7.54, 2.55, 12.8], [9.04, 5.15, 12.7], [10.56, 7.76, 12.68], [10.56, 2.53, 12.52], [12.09, 5.13, 12.72], [13.58, 7.74, 12.8], [6.05, 1.67, 13.87], [7.58, 4.29, 13.95], [9.06, 6.89, 13.86], [9.09, 1.68, 13.87], [10.57, 4.26, 13.84], [12.07, 6.88, 13.87], [3.04, 1.68, 13.84], [4.54, 4.27, 13.94], [6.06, 6.91, 13.95], [4.57, 0.8, 15.04], [6.06, 3.38, 15.14], [7.6, 6.05, 15.13], [7.56, 0.79, 15.06], [9.09, 3.41, 15.08], [10.58, 6.03, 15.04], [1.56, 0.81, 15.08], [3.05, 3.41, 15.06], [4.52, 6.04, 15.14], [10.57, 7.77, 16.3], [7.6, 2.55, 16.34], [9.09, 5.14, 16.33], [13.61, 7.79, 16.34], [10.59, 2.55, 16.33], [12.08, 5.14, 16.33], [7.56, 7.79, 16.33], [4.55, 2.55, 16.33], [6.07, 5.16, 16.37], [9.07, 6.9, 17.54], [6.09, 1.7, 17.54], [7.58, 4.3, 17.63], [12.12, 6.9, 17.54], [9.09, 1.68, 17.58], [10.6, 4.3, 17.57], [6.07, 6.9, 17.63], [3.08, 1.68, 17.57], [4.58, 4.3, 17.62], [8.37, 6.5, 1.31], [6.1, 7.79, 1.36], [3.85, 6.49, 1.36], [10.61, 7.79, 1.3], [6.12, 2.57, 1.36], [3.83, 3.86, 1.42], [1.62, 2.58, 1.42], [8.37, 3.88, 1.36], [9.52, 4.55, 3.63], [7.24, 5.84, 3.64], [5.01, 4.55, 3.64], [11.75, 5.85, 3.62], [7.28, 0.63, 3.66], [5.0, 1.91, 3.62], [2.76, 0.62, 3.63], [9.51, 1.92, 3.66], [10.66, 2.59, 5.96], [8.39, 3.86, 5.94], [6.16, 2.6, 5.92], [3.89, 3.9, 5.86], [12.92, 6.51, 5.92], [10.64, 7.81, 5.88], [8.38, 6.5, 5.85], [6.1, 7.82, 5.94], [2.82, 0.6, 8.1], [7.33, 0.66, 8.14], [5.01, 1.93, 8.17], [5.02, 4.56, 8.24], [11.78, 5.85, 8.17], [9.53, 4.62, 8.1], [7.23, 5.83, 8.22], [8.35, 6.48, 10.45], [5.99, 7.97, 10.59], [12.86, 6.43, 10.49], [10.55, 7.76, 10.18], [6.05, 2.58, 10.49], [3.55, 3.7, 10.52], [8.47, 3.69, 10.59], [9.78, 2.08, 8.84]], "top_of_the_easiest_route_A": [[6.08, 7.78, 22.3], [10.6, 7.78, 22.23], [3.84, 3.87, 22.32], [8.34, 3.87, 22.3], [10.6, 6.02, 18.74], [7.62, 0.83, 18.73], [9.1, 3.43, 18.81], [4.58, 6.04, 18.8], [1.58, 0.82, 18.81], [3.08, 3.43, 18.8], [7.6, 6.05, 18.8], [4.58, 0.82, 18.74], [6.09, 3.43, 18.8], [9.11, 5.2, 19.95], [10.59, 7.78, 19.71], [7.58, 2.53, 19.94], [12.1, 5.19, 19.9], [13.57, 7.78, 19.94], [10.6, 2.55, 20.03], [6.1, 5.18, 20.01], [7.62, 7.78, 19.95], [4.6, 2.54, 19.9], [3.79, 1.31, 22.15], [10.63, 2.57, 22.5], [8.43, 1.29, 22.16], [6.06, 2.59, 22.18], [6.07, 5.16, 22.48], [12.87, 6.44, 22.18], [10.64, 5.1, 22.15], [8.3, 6.46, 22.19], [6.12, 5.16, 1.36], [10.61, 5.15, 1.32], [3.85, 1.23, 1.32], [8.35, 1.22, 1.37], [7.24, 3.16, 3.6], [2.72, 3.16, 3.6], [9.48, 7.08, 3.59], [4.96, 7.09, 3.59], [8.38, 1.19, 5.84], [3.86, 1.19, 5.85], [10.63, 5.09, 5.84], [6.08, 5.09, 5.81], [4.91, 7.04, 8.09], [9.56, 7.06, 8.07], [2.76, 3.13, 8.1], [7.27, 3.07, 8.16], [6.06, 4.84, 10.5], [10.65, 5.06, 10.34], [3.93, 1.15, 10.35], [8.36, 1.13, 10.38], [4.63, 2.63, 12.73], [6.08, 5.25, 12.95], [7.6, 7.86, 12.86], [7.57, 2.62, 12.78], [9.07, 5.2, 12.69], [10.6, 7.86, 12.68], [10.6, 2.59, 12.64], [12.12, 5.16, 12.73], [13.58, 7.81, 12.83], [6.09, 1.73, 13.9], [7.61, 4.34, 13.94], [9.11, 6.93, 13.85], [9.11, 1.73, 13.9], [10.59, 4.33, 13.86], [12.08, 6.92, 13.87], [3.08, 1.74, 13.9], [4.57, 4.33, 13.95], [6.08, 6.98, 13.99], [4.61, 0.84, 15.07], [6.08, 3.44, 15.13], [7.61, 6.08, 15.14], [7.58, 0.84, 15.08], [9.1, 3.46, 15.09], [10.59, 6.08, 15.04], [1.57, 0.85, 15.12], [3.08, 3.45, 15.09], [4.56, 6.08, 15.14], [10.6, 7.8, 16.31], [7.62, 2.58, 16.34], [9.1, 5.17, 16.34], [13.61, 7.82, 16.35], [10.61, 2.58, 16.35], [12.1, 5.17, 16.34], [7.58, 7.81, 16.35], [4.57, 2.58, 16.34], [6.09, 5.19, 16.38], [9.07, 6.91, 17.55], [6.1, 1.71, 17.54], [7.59, 4.31, 17.63], [12.12, 6.91, 17.54], [9.1, 1.7, 17.6], [10.61, 4.31, 17.58], [6.08, 6.91, 17.64], [3.09, 1.7, 17.59], [4.59, 4.31, 17.62], [8.36, 6.46, 1.3], [6.09, 7.76, 1.34], [3.84, 6.46, 1.34], [10.6, 7.76, 1.3], [6.11, 2.54, 1.34], [3.82, 3.83, 1.41], [1.61, 2.55, 1.41], [8.36, 3.85, 1.35], [9.5, 4.48, 3.62], [7.23, 5.78, 3.62], [5.0, 4.48, 3.64], [11.73, 5.77, 3.6], [7.25, 0.56, 3.62], [4.98, 1.85, 3.6], [2.74, 0.55, 3.61], [9.49, 1.85, 3.62], [10.64, 2.49, 5.86], [8.33, 3.82, 5.91], [6.14, 2.51, 5.89], [3.86, 3.79, 5.87], [12.89, 6.41, 5.86], [10.61, 7.7, 5.84], [8.35, 6.39, 5.93], [6.1, 7.66, 5.89], [2.8, 0.45, 8.03], [9.51, 1.77, 8.1], [7.27, 0.51, 8.1], [5.01, 1.83, 8.11], [5.08, 4.47, 8.15], [11.78, 5.71, 8.11], [9.49, 4.44, 8.07], [8.22, 5.84, 9.72], [12.86, 6.38, 10.46], [10.6, 7.61, 10.2], [6.16, 2.33, 10.49], [3.77, 3.71, 10.46], [10.64, 2.44, 10.15], [8.45, 3.62, 10.58], [6.24, 7.56, 10.44]]}, "run_times": ["search for forms and paths on the learned potential PET-MAD (134 atoms): 1,586 s on 16 vCPUs (Intel Xeon).", "r²SCAN relaxations of forms, paths and saddles in our DFT code, 14 runs (134 atoms): 10 to 139 s each on one H100.", "force constants on the learned potential PET-MAD, from which DFT's optimiser starts, 7 runs (134 atoms): 33 to 177 s each on 8 vCPUs (AMD EPYC, Intel Xeon).", "search for forms and paths on the learned potential PET-MAD, 17 runs (80 to 134 atoms): 2 to 553 s each on 8 vCPUs (AMD EPYC, Intel Xeon).", "r²SCAN single point, with a search for lower electronic states, in our DFT code, 11 runs (134 to 432 atoms): 40 to 81 s each on one H100.", "PBEsol stresses of the perfect crystal, for its lattice, in our DFT code (3 atoms): 20 s on 16 vCPUs (AMD EPYC).", "PBEsol single point, with a search for lower electronic states, in our DFT code, 4 runs (134 to 432 atoms): 22 to 38 s each on one H100.", "RPBE stresses of the perfect crystal, for its lattice, in our DFT code (3 atoms): 19 s on 16 vCPUs (AMD EPYC).", "RPBE single point, with a search for lower electronic states, in our DFT code, 4 runs (134 to 432 atoms): 20 to 32 s each on one H100.", "r²SCAN single point, with a search for lower electronic states, in our DFT code (135 atoms): 41 s on one H200.", "PBEsol single point, with a search for lower electronic states, in our DFT code (135 atoms): 19 s on one H200.", "RPBE single point, with a search for lower electronic states, in our DFT code (135 atoms): 23 s on one H200.", "r²SCAN relaxations of forms, paths and saddles in our DFT code, 4 runs (80 atoms): 212 to 773 s each on 8 vCPUs (AMD EPYC 9755).", "r²SCAN single point, with a search for lower electronic states, in our DFT code, 6 runs (80 to 81 atoms): 231 to 805 s each on 8 vCPUs (AMD EPYC, AMD EPYC 9755).", "PBEsol single point, with a search for lower electronic states, in our DFT code, 5 runs (80 to 81 atoms): 78 to 219 s each on 8 vCPUs (AMD EPYC, AMD EPYC 9755).", "RPBE single point, with a search for lower electronic states, in our DFT code, 5 runs (80 to 81 atoms): 99 to 289 s each on 8 vCPUs (AMD EPYC, AMD EPYC 9755).", "r²SCAN relaxation in our DFT code (80 atoms): 82 s on 8 vCPUs (AMD EPYC 9755).", "rev-vdW-DF2 stresses of the perfect crystal, for its lattice, in our DFT code (3 atoms): 36 s on 16 vCPUs (Intel Xeon).", "rev-vdW-DF2 single point, with a search for lower electronic states, in our DFT code, 2 runs (80 to 81 atoms): 112 to 227 s each on 8 vCPUs (AMD EPYC, AMD EPYC 9755).", "r²SCAN relaxation in our DFT code (431 atoms): 19 s on one H100.", "rev-vdW-DF2 single point, with a search for lower electronic states, in our DFT code, 2 runs (431 to 432 atoms): 30 to 34 s each on one H100."]}